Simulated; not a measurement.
{"compound": "Ti(C9H15N2)(C5H4tBu)Cl2", "formula": "C18H28Cl2N2Ti", "g_per_mol": 391.2, "ligands_with_charges_guessed_from_their_bond_lengths": {"C9H15N2": "CC(C)c1cc(C(C)C)[n-]n1, bound by 2 N", "C5H4tBu": "CC(C)(C)c1cc[cH-]c1, bound by 5 C", "Cl": "[Cl-], bound by 1 Cl"}, "crystal": "The start is a measured structure (at 123 K, Nomura et al., 2011, doi:10.1021/ma200018z; COD 1501788). As it's used here, it's in C2/c and is made of molecules, with 4 C18H28Cl2N2Ti in a primitive cell.", "method": "Plane-wave PAW DFT in VASP 6.6.1, at 520 eV, without spin–orbit coupling. rev-vdW-DF2 relaxed the crystal, with its cell and in its starting symmetry unless a mode at Γ proved clearly unstable, and the free molecule. r²SCAN-D4, r²SCAN+rVV10 and, in all but the dearest crystals, PBE0-D4 are single points on those structures. The compound is taken to stay this crystal and to evaporate whole: melting, other crystal forms, the loss of a ligand and decomposition weren't calculated, so a value doesn't show that it can be sublimed. Each molecule is in a cube that keeps it over 9 Å from its images, with a dipole correction. The crystal's k-mesh is 2×2×1 for its energies, in a primitive cell of 10.5×12.0×16.2 Å, and repeats over at least 10.5 Å for its relaxation. PBE0's exact exchange is cut off at 7 Å in both phases. No larger or smaller molecule was tried in the vapour. Its vibrations weren't calculated, so it has no vapour pressure, and the crystal's stability is untested.", "known_errors": ["In a check against measurements, rev-vdW-DF2 met our marks for enthalpies and temperatures, but missed our mark for changes between like compounds. They're mostly halides, carbonyls, cyclopentadienyls and β-diketonates, with no amide or alkoxide. Some vibrations, single points and gases' shapes were redone after its first scores.", "On 69 measured crystals the enthalpy's mean error was 13% in rev-vdW-DF2, 13% in r²SCAN-D4, 19% in r²SCAN+rVV10 and 11% in PBE0-D4, with biases of +8%, +3%, +17% and +3%. Part of that is the measurements', as two of one compound differ by 13% on average, in the 39 that have several. In rev-vdW-DF2 the change between 92 like pairs was off by 14 kJ/mol (81% of its mean size), with the right sign in 40 of the 53 changes of 10 kJ/mol or more.", "On 29, the kelvins at which a measured pressure is reached were off by 8%, 12%, 8% and 12%, in that order of methods, and the pressures by a mean 1.0, 1.6, 1.0 and 1.7 powers of ten. For the 16 metal-organics, hypothetical packings included, log10 of the calculated pressure over the measured one averaged +1.2, +1.9, +0.1 and +2.4, and 9 M(acac)3's entropies of sublimation were 12 to 20% too high, which r²SCAN+rVV10's high enthalpies offset.", "Hypothetical packings were off by 24% in 25 enthalpies and 15% in 6 temperatures, in rev-vdW-DF2. The worst temperature, ZrBr4's, was off by -44%.", "A second DFT program, our DFT code, repeated 44 early crystals' static energies on the same structures. It differed by a mean 1.5% in r²SCAN+rVV10, but was always lower in rev-vdW-DF2: by 4 to 7% for compounds with carbon, and by up to 18% for halides.", "In small crystals, 680 eV (six tested) or finer grids (five) moved the static energies by 0.6% at most. Another 3 Å on the least vacuum and the mesh's least repeat (eleven) moved them by up to 0.3%, or 2% in SbI3. A larger cell for the vibrations moved six crystals' entropies by up to 1.6%, and their lowest optical modes by up to 7%, but in 39 whose first cell had forces of over 0.04 eV/Å it moved the entropy by up to 6%, and in 17 of those a low mode by 10 to 58%. ", "For a random 30 early molecules of over 35 atoms, a longer search of the gas's shapes, from another seed, gained at most 0.6 kJ/mol (0.3% of the static energy). "], "spin": {"net_unpaired_electrons": "0", "about": "No other spin of the crystal's own molecule was calculated."}, "sublimation": [{"change": "Ti(C9H15N2)(C5H4tBu)Cl2, crystal → Ti(C9H15N2)(C5H4tBu)Cl2, gas", "static_energy_kJ_per_mol": {"rev-vdW-DF2": 140.5, "r²SCAN-D4": 120.5, "r²SCAN+rVV10": 141.3, "PBE0-D4": 118.9, "range": "22.4 kJ/mol, 17% of their mean size"}, "enthalpy_at_298_K_kJ_per_mol_guessed_as_2RT_less": {"rev-vdW-DF2": 135.6, "r²SCAN-D4": 115.6, "r²SCAN+rVV10": 136.3, "PBE0-D4": 114.0, "range": "22.3 kJ/mol, 18% of their mean size"}}], "parts_of_the_first_static_energy_kJ_per_mol": {"parting_the_rigid_molecules_in_rev-vdW-DF2": 150.0, "their_relaxing_in_the_gas_in_rev-vdW-DF2": -9.5, "the_D4_term_of_r²SCAN-D4": 80.1, "the_D4_term_of_PBE0-D4": 127.9}, "in_rev-vdW-DF2": {"mean_bonds_Å": {"measured": {"Ti–Cl": 2.294, "Ti–N": 2.017, "Ti–C": 2.362}, "relaxed_crystal": {"Ti–Cl": 2.296, "Ti–N": 2.026, "Ti–C": 2.371}, "gas": {"Ti–Cl": 2.276, "Ti–N": 2.031, "Ti–C": 2.379}}, "crystal": {"density_g_per_cm3": 1.341, "short_contacts_between_molecules_Å": {"Cl···H": 2.66, "C···H": 2.66, "H···H": 2.21, "Ti···C": 4.18}, "space_group": "C2/c", "hall_symbol": "-C 2yc", "cell_Å_and_degrees": [30.755, 10.487, 12.029, 90.0, 92.804, 90.0], "fractional_sites": "Ti 0.3675 0.3381 0.6576; Cl 0.3365 0.2839 0.8210; Cl 0.3971 0.5310 0.7104; N 0.4048 0.1775 0.6641; N 0.4267 0.2758 0.6175; C 0.4688 0.1049 0.6139; C 0.4297 0.0717 0.6624; C 0.4656 0.2351 0.5855; C 0.4034 0.9566 0.8292; C 0.3762 0.8926 0.6357; C 0.4910 0.3070 0.4013; C 0.0435 0.8011 0.5702; C 0.2392 0.5633 0.5167; C 0.2356 0.4441 0.6977; C 0.2873 0.6254 0.6813; C 0.4149 0.9460 0.7068; C 0.4962 0.3222 0.5285; C 0.2660 0.5118 0.6194; C 0.3311 0.2376 0.5081; C 0.3537 0.3444 0.4659; C 0.2978 0.2848 0.5747; C 0.3343 0.4563 0.5077; C 0.2992 0.4208 0.5743; H 0.4965 0.0422 0.6029; H 0.3763 0.0241 0.8381; H 0.3937 0.8627 0.8604; H 0.4312 0.9902 0.8825; H 0.3475 0.9548 0.6419; H 0.3837 0.8848 0.5473; H 0.3677 0.7969 0.6654; H 0.4978 0.2077 0.3772; H 0.4578 0.3309 0.3694; H 0.0140 0.8696 0.3598; H 0.0652 0.8692 0.5305; H 0.0474 0.8136 0.6610; H 0.0546 0.7042 0.5498; H 0.2125 0.6239 0.5439; H 0.2599 0.6208 0.4637; H 0.2252 0.4848 0.4657; H 0.2180 0.3641 0.6566; H 0.2539 0.4072 0.7717; H 0.2110 0.5125 0.7252; H 0.3055 0.5948 0.7578; H 0.3098 0.6770 0.6288; H 0.2617 0.6927 0.7038; H 0.4425 0.8792 0.7012; H 0.4865 0.4203 0.5499; H 0.3390 0.1378 0.4947; H 0.3813 0.3423 0.4130; H 0.2755 0.2266 0.6204; H 0.3448 0.5531 0.4906"}, "gas": {"Ti(C9H15N2)(C5H4tBu)Cl2": {"search": "The learned potential OrbMol-v2 relaxed 40 shaken starts, with any groups turned, and no other isomer tried. DFT relaxed the shape that it has in the crystal's start, and the potential's lowest. The second ended lower, by 3.7 kJ/mol. One ring was then turned halfway to its next atom and it was relaxed again, which gained under 0.3 kJ/mol, if anything.", "ligand_atoms_at_bonding_distance": "Ti has 5 C and 2 Cl and 2 N", "dipole_D": 4.37, "structure_Å": "Ti -0.019 -0.344 -0.209; Cl -1.501 -2.069 -0.298; Cl -0.002 0.210 -2.416; N -1.202 0.644 1.118; N -0.588 1.537 0.293; C -1.755 2.685 1.785; C -1.919 1.310 2.041; C -0.898 2.789 0.673; C -4.054 0.071 2.394; C -2.003 -0.536 3.743; C -1.175 4.140 -1.406; C 1.104 3.920 -0.330; C 1.398 -3.284 -2.168; C 3.143 -1.578 -2.758; C 3.646 -3.342 -1.052; C -2.769 0.602 3.055; C -0.409 3.992 -0.079; C 2.545 -2.416 -1.620; C 1.325 -0.907 1.625; C 1.908 0.234 1.011; C 1.431 -1.989 0.713; C 2.361 -0.150 -0.276; C 2.086 -1.537 -0.469; H -2.214 3.506 2.330; H -3.802 -0.673 1.622; H -4.703 -0.410 3.142; H -4.620 0.884 1.914; H -2.631 -1.014 4.510; H -1.721 -1.305 3.007; H -1.088 -0.165 4.231; H -0.849 5.045 -1.941; H -0.987 3.267 -2.051; H -2.259 4.210 -1.233; H 1.452 4.823 -0.853; H 1.665 3.833 0.614; H 1.346 3.048 -0.959; H 0.933 -3.892 -1.377; H 0.613 -2.664 -2.623; H 1.791 -3.969 -2.936; H 2.403 -0.878 -3.172; H 4.020 -1.005 -2.416; H 3.477 -2.244 -3.568; H 3.249 -3.996 -0.260; H 4.048 -3.980 -1.855; H 4.476 -2.755 -0.628; H -3.051 1.351 3.816; H -0.623 4.873 0.551; H 0.843 -0.936 2.598; H 1.946 1.237 1.430; H 1.052 -2.993 0.883; H 2.811 0.514 -1.010"}}}, "run_times": ["r²SCAN single point on a molecule, to choose its spin, in VASP (51 atoms): 70 s on 16 vCPUs (AMD EPYC).", "rev-vdW-DF2 relaxation of a crystal and its cell in VASP (204 atoms): 786 s on 32 vCPUs (AMD EPYC).", "single points on a crystal, up to r²SCAN+rVV10, in VASP (204 atoms): 809 s on 32 vCPUs (Intel Xeon).", "single points on a crystal, up to PBE0, in VASP (204 atoms): 6,637 s on 32 vCPUs (AMD EPYC).", "rev-vdW-DF2 single point on a molecule in its crystal's shape, in VASP (51 atoms): 227 s on 16 vCPUs (AMD EPYC).", "a search of a molecule's shapes, with the learned potential OrbMol-v2 (51 atoms): 314 s on 8 vCPUs (AMD EPYC).", "rev-vdW-DF2 relaxation of a molecule in VASP, 3 runs (51 atoms): 1,509 to 2,547 s each on 16 vCPUs (AMD EPYC).", "single points on a molecule, up to r²SCAN+rVV10, in VASP (51 atoms): 877 s on 16 vCPUs (AMD EPYC).", "single points on a molecule, up to PBE0, in VASP (51 atoms): 461 s on 16 vCPUs (AMD EPYC)."]}